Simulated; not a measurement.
{"property": "XPS core-level shifts at a defect", "host": "bulk 2H-MoS₂", "formula": "MoS2", "space_group": "P6_3/mmc", "defect": "Re on a site of Mo next to a vacancy of Mo", "symbol": "Re_Mo–v_Mo(-1)", "charge": -1, "series": ["Core-level shifts of Re in bulk 2H-MoS₂", "Core-level shifts of the host's atoms around a guest on a site of Mo next to a vacancy of Mo in bulk 2H-MoS₂"], "method": "Every value is calculated by DFT, and not measured, in the plane-wave PAW program VASP 6.6.1. The cell has 120 sites, on the measured lattice (Physical Review B 65, 0921051, 2002), with one mean-value k-point, a cutoff of 320 eV and the PAW files Mo_sv, Re_pv and S_GW. The start is the lowest state of this charge in an earlier search of many sites, shapes and spins, in r²SCAN and HSE06. Its relaxation is in the meta-GGA r²SCAN, as a closed shell. That state's bonds, charges and core levels are used to choose at most three atoms, within 5.5 Å of the defect. On that structure, r²SCAN, the screened hybrid HSE06 and the GGA PBEsol give each one's binding energy as the difference of two total energies (ΔSCF), without and with a whole core hole. Its electron leaves the cell, the valence electrons relax, and the atoms and the other core electrons are held. The hole has no spin, and there is no spin–orbit coupling. Such an energy holds a constant of the PAW file, so only its shift is given, from a reference in the same supercell. Our own code aligns each cell with the perfect one by its far atoms' core levels, and takes out the potential of a charged defect's images, as Kumagai and Oba's point charges (Phys. Rev. B 89, 195205) in the crystal's calculated static permittivity. Bader charges are from critic2, with the smooth valence density summed in the whole density's basins, so they can differ from all-electron ones. The warm-ups start from neutral atoms' density, which in a charged cell draws a harmless warning from VASP's mixer (BRMIX).", "definitions": "A positive shift is to a higher binding energy. It's that between two peaks of one sample, with one Fermi level, in the limit of few defects. A defect that moves the Fermi level also moves all the peaks together, which isn't counted. A charged defect's own potential is counted, with no screening by free carriers or by a nearby defect of the other sign. The initial-state part is from the Kohn–Sham core level in the ground state, and the screening part is the rest, which is negative where the electrons screen the hole better than at the reference. The final state is the one that an SCF with a closed shell reached, and there are no satellites, widths or intensities. Few atoms lie beside a dilute defect, so a shift doesn't show that its peak could be seen. A small v is a vacancy.", "lab_check": "This method missed its lab check, whose mark was a mean miss of 25%. On 36 shifts of a host's atom with one or two known bonds changed, r²SCAN's mean miss was 0.63 eV, or 56% of the measured shifts' mean size (59% in HSE06 and 52% in PBEsol). Of the 34 that were measured at 0.3 eV or more, it gave 33 the right sign and 1 almost no shift, but it gave the smaller shift of Si–H in silicon the wrong sign. All are lines of O, C, Si, Ge or As, so no metal's line was checked, and none was measured at a lone defect in a bulk crystal. They are of the same bond at a surface, at an interface or in a film, where its strain, screening and charge differ. Our shift was too large in 13 of the 14 where our defect was charged (mostly O–H), and too small in 15 of the 22 where it was neutral. On 6 shifts between two forms of a guest, mostly in heavily doped or implanted samples, r²SCAN's mean miss was 2.55 eV (89%), with every sign right. Most of that miss is from two shifts in SiO₂ between forms of opposite charge, which it made about 2.5 times too large.", "known_error": "In our tests in r²SCAN, a cell about twice as large moved 35 shifts at 16 charged defects by a mean 0.02 eV (1.5% of their mean size) and at most 0.08, and 12 shifts at 6 neutral ones by a mean 0.04 eV (6%) and at most 0.15, at a deep defect in silicon. A cutoff of 600 eV with harder PAW files for the light elements moved 20 shifts by a mean 0.01 eV (0.7%). Like atoms' core levels in the perfect cells differ by up to 0.04 eV, and mostly by under 0.01, so a shift of under 0.1 eV means little. Searching 61 defects again, with three times the random moves, found a lower state at 7 of their 183 stable charges (4%).", "notes": ["Re's PAW file holds its 5s shell frozen. It wasn't tested, but in our tests on gas molecules such files made Hf's, Ta's and Pt's 4f shifts 20, 16 and 3% larger than all-electron ΔSCF's in PySCF.", "In our tests on a few gas molecules, the frozen core of this PAW file for S made S 2p shifts about 6% larger than all-electron ΔSCF's in PySCF."], "lines": [{"line": "Re 4f", "atom": "Re1", "which": "the defect's own Re", "neighbours_in_r²SCAN": "6 S at 2.36 to 2.39 Å", "Bader_charge_in_r²SCAN_e": 0.86, "against": "the line of Re_Mo(+1) in the same crystal", "shift_eV": {"r²SCAN": -1.42, "HSE06": -1.47, "PBEsol": -1.36}, "agreement_between_methods": "The three methods agree on the sign. They span 0.11 eV, or 8% of their mean size.", "parts_in_r²SCAN_eV": {"initial_state": -1.36, "screening": -0.06}, "alignment_and_images_included_in_r²SCAN_eV": -0.65, "reference_sites_in_r²SCAN": [{"neighbours": "6 S at 2.38 Å", "Bader_charge_e": 0.92}]}, {"line": "S 2p", "atom": "S2", "which": "the S whose bonds the defect changes most, or one of several such, which is on or near a site of its own, 1.7 Å from the nearest part of the defect", "neighbours_in_r²SCAN": "1 S at 2.04 Å, 1 Re at 2.39 Å and 1 Mo at 2.41 Å", "Bader_charge_in_r²SCAN_e": -0.18, "against": "the line of S in the perfect crystal", "shift_eV": {"r²SCAN": 1.07, "HSE06": 1.08, "PBEsol": 0.96}, "agreement_between_methods": "The three methods agree on the sign. They span 0.12 eV, or 12% of their mean size.", "parts_in_r²SCAN_eV": {"initial_state": 1.06, "screening": 0.01}, "alignment_and_images_included_in_r²SCAN_eV": -0.42, "reference_sites_in_r²SCAN": [{"neighbours": "3 Mo at 2.40 Å", "Bader_charge_e": -0.62}]}, {"line": "S 2p", "atom": "S11", "which": "of the S at and around the defect, the one with the largest initial-state shift, which is on or near a site of its own, 2.5 Å from the nearest part of the defect", "neighbours_in_r²SCAN": "2 Mo at 2.34 to 2.38 Å", "Bader_charge_in_r²SCAN_e": -0.59, "against": "the line of S in the perfect crystal", "shift_eV": {"r²SCAN": -1.52, "HSE06": -1.57, "PBEsol": -1.46}, "agreement_between_methods": "The three methods agree on the sign. They span 0.11 eV, or 7% of their mean size.", "parts_in_r²SCAN_eV": {"initial_state": -1.27, "screening": -0.25}, "alignment_and_images_included_in_r²SCAN_eV": -0.41, "reference_sites_in_r²SCAN": [{"neighbours": "3 Mo at 2.40 Å", "Bader_charge_e": -0.62}]}], "structure_in_r²SCAN": {"shape": "One Re lies on a 6-fold site of Mo, with 6 S at 2.36 to 2.39 Å. A 6-fold site of Mo is empty, 3.23 Å from the Re. Of the host's other atoms, these have drawn together: S–S from 3.11 to 2.04 Å.", "largest_force_eV_per_Å": 0.03, "triplet_above_the_closed_shell_at_this_structure_and_k_point_eV": 0.39, "nearest_and_most_shifted_atoms": {"columns": "atom, x, y and z (Å from the defect's middle), Bader charge (e), and initial-state shift (eV; Mo 3d, Re 4f and S 2p) from its own site in the perfect crystal, or for one of the defect's own atoms from its reference", "rows": ["Re1 0.779 -1.417 0.000 +0.86 -1.36", "S2 0.403 0.714 -1.021 -0.18 +1.06", "S3 0.403 0.713 1.022 -0.20 +1.06", "S4 2.350 -2.214 1.567 -0.59 -0.08", "S5 2.349 -2.214 -1.568 -0.59 -0.07", "S6 -0.811 -2.232 1.556 -0.58 -0.14", "S7 -0.810 -2.232 -1.556 -0.58 -0.14", "S8 -0.732 3.349 -1.533 -0.59 -1.21", "S9 -0.732 3.352 1.536 -0.58 -1.21", "S10 -2.479 0.409 -1.556 -0.59 -1.26", "S11 -2.479 0.409 1.557 -0.59 -1.27", "Mo12 -0.780 -4.053 -0.001 +1.23 -0.33", "Mo13 2.393 -4.048 -0.001 +1.24 -0.25", "Mo14 3.917 -1.308 0.000 +1.24 -0.21", "Mo15 -2.262 4.218 0.001 +1.33 -0.34", "Mo16 -3.967 1.319 -0.001 +1.34 -0.24", "Mo17 2.437 1.506 0.000 +1.21 -0.66", "Mo18 0.870 4.233 0.001 +1.27 -0.66"]}, "references": {"Re_Mo(+1)": "One Re lies on a 6-fold site of Mo, with 6 S at 2.38 Å."}, "primitive_cell_Å": ["3.1690 0.0000 0.0000", "-1.5845 2.7444 0.0000", "0.0000 0.0000 12.3240"], "supercell_matrix": [[4, 0, 0], [0, -1, -1], [3, 5, 0]], "nearest_image_Å": 12.7}, "run_times": ["r²SCAN relaxation in VASP, with core levels and a triplet's single point, 2 runs (119 to 120 atoms): 598 to 677 s each on 16 vCPUs (AMD EPYC, Intel Xeon).", "r²SCAN relaxation of the perfect cell in VASP, with core levels (120 atoms): 196 s on 16 vCPUs (AMD EPYC).", "r²SCAN single point in VASP, and its Bader charges in critic2, 3 runs (119 to 120 atoms): 137 to 343 s each on 16 vCPUs (AMD EPYC, Intel Xeon).", "r²SCAN single points without a core hole and with each, in VASP, from a semilocal warm-up, 3 runs (119 to 120 atoms): 325 to 668 s each on 16 vCPUs (AMD EPYC, Intel Xeon).", "HSE06 single point without a core hole, in VASP, from a semilocal warm-up, 3 runs (119 to 120 atoms): 736 to 10,075 s each on 16 vCPUs (AMD EPYC, Intel Xeon).", "HSE06 single point with a core hole, in VASP, from a semilocal warm-up, 5 runs (119 to 120 atoms): 767 to 11,117 s each on 16 vCPUs (AMD EPYC).", "PBEsol single points without a core hole and with each, in VASP, from a semilocal warm-up, 3 runs (119 to 120 atoms): 154 to 769 s each on 16 vCPUs (AMD EPYC).", "PBEsol single point without a core hole, in VASP, from a semilocal warm-up (120 atoms): 152 s on 16 vCPUs (AMD EPYC)."]}